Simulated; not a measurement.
{"formula": "YNb(PO4)2(SO4)", "space_group": "Cc", "property": "elastic stiffness", "method": {"name": "r²SCAN, from the stresses under small strains with the atoms relaxed, at 0 K", "program": "dft", "known_error": "In our tests of r²SCAN on semiconductors and insulators without moments, the bulk modulus was typically 6% from the measured one (167 crystals), and the shear modulus 4%, mostly too high (57)."}, "notes": ["The remaining notes are on the crystal's structure and ground state.", "The gap in r²SCAN is typically 20 to 30% too narrow, by our tests."], "caution": "Some of these results are doubtful; see the notes after them.", "values": {"bulk_modulus_GPa": null, "shear_modulus_GPa": null, "young_modulus_GPa": null, "poisson_ratio": null, "elastically_stable": null, "elastic_constants_GPa": null, "density_g_per_cm3": 2.95}, "structure": {"cell": {"a": 15.516, "b": 8.941, "c": 9.257, "beta": 124.94}, "sites": [["Y", "4a", -0.0037, 0.2493, -0.0095], ["Nb", "4a", 0.217, 0.2614, 0.6495], ["P", "4a", 0.1259, 0.4718, 0.8345], ["P", "4a", 0.4655, 0.3673, 0.8286], ["S", "4a", 0.2442, 0.0814, 0.3399], ["O", "4a", 0.0509, 0.4373, 0.1764], ["O", "4a", 0.0769, 0.3584, 0.8848], ["O", "4a", 0.0673, 0.2112, 0.4883], ["O", "4a", 0.1588, 0.1605, 0.1888], ["O", "4a", 0.2013, 0.4218, 0.4962], ["O", "4a", 0.2013, 0.3873, 0.798], ["O", "4a", 0.2312, 0.0834, 0.8046], ["O", "4a", 0.2432, 0.106, 0.498], ["O", "4a", 0.3437, 0.1262, 0.3714], ["O", "4a", 0.3686, 0.2798, 0.8005], ["O", "4a", 0.4606, 0.4735, 0.3739], ["O", "4a", 0.4617, 0.3515, 0.6648]], "relaxed_in": "r²SCAN", "starting_structure": "a calculated one from the Materials Project"}, "ground_state": {"method": "r²SCAN", "program": "dft", "energy_above_hull_meV_per_atom": 42, "magnetic_order": "none"}, "notes_on_the_results": {"notes": ["A strain of about 1% moves atoms by up to 0.20 Å, too far for the stresses to be taken as linear in it, so there are no reliable elastic constants. The crystal is very soft along that motion, or unstable. Atoms of the site O4, counting that element's sites in the structure's order, move furthest, one of them roughly along [1−20], under the strain ε₅ = −1.5%, ε₆ = +1.5% (x along a and y in the plane of a and b).", "A linear fit to the stresses all the same gives, in GPa, C₁₁ = 128, C₁₂ = 48.9, C₁₃ = 56.0, C₂₂ = 117, C₂₃ = 52.0, C₃₃ = 43.9, C₄₄ = 45.3, C₅₅ = 46.5, C₆₆ = 28.7, C₁₅ = 6.2, C₂₅ = −19.2, C₃₅ = −10.8, C₄₆ = −21.9 (atoms relaxed under strains of about 1%, x along a and y in the plane of a and b). Hill's mean of those gives a bulk modulus of 50.8 GPa and a shear modulus of 22.5 GPa. These numbers may be far off, and don't count as results."]}, "run_times": {"this_property": ["r²SCAN relaxation in a fixed cell for the elastic constants, 8 runs (34 atoms, 48 k-points): from 47 s (7 steps) to 1.8 min (9 steps) on 16 vCPUs (AMD EPYC), summing to 10 min."]}}